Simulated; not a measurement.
{"formula": "SrP2TeO8", "space_group": "P2_1/c", "property": "Bader charges", "method": {"name": "r²SCAN, with Bader's analysis of the density", "program": "our DFT code", "known_error": "In our tests on over 100 crystals, our DFT code's and VASP's mean charges of an element differed by 0.01 e in the median, and by about 0.3 e at most, in perchlorates, where our DFT code's match a calculation with all the electrons."}, "notes": ["Sites are numbered by element in the order of the structure's list, and are given only where an element's atoms differ by 0.05 e or more.", "A Bader charge is not an oxidation state: in a salt it's usually smaller, and in an alloy it also counts how the atoms share the space.", "Our own script averages the atoms' charges, and gives any maximum of the density on a bond between two like atoms of a non-metal or metalloid to those atoms.", "The values leave out spin–orbit coupling.", "The remaining notes are on the crystal's structure and ground state.", "The gap in r²SCAN is typically 20 to 30% too narrow, by our tests.", "With spin–orbit coupling a gap in r²SCAN is usually too narrow, so it needn't be nearer the real one than the gap without."], "caution": "The crystal's structure or ground state is in some doubt; see the notes after the results.", "values": {"mean_charges_e": {"Sr": 1.72, "P": 3.87, "Te": 2.61, "O": -1.51}, "charges_of_unlike_sites_e": {"O1": -1.58, "O2": -1.57, "O3": -1.48, "O4": -1.56, "O5": -1.44, "O6": -1.49, "O7": -1.5, "O8": -1.45}, "mean_basin_volumes_Å3": {"Sr": 16.5, "P": 2.8, "Te": 15.8, "O": 15.1}}, "structure": {"cell": {"a": 10.566, "b": 7.234, "c": 8.355, "beta": 95.41}, "sites": [["Sr", "4e", 0.0906, 0.1614, 0.3151], ["P", "4e", 0.1493, 0.6643, 0.4636], ["P", "4e", 0.3499, 0.1163, 0.5677], ["Te", "4e", 0.3752, 0.677, 0.7524], ["O", "4e", 0.0657, 0.6661, 0.9436], ["O", "4e", 0.0932, 0.5032, 0.3681], ["O", "4e", 0.182, 0.6237, 0.6471], ["O", "4e", 0.2291, 0.2118, 0.5975], ["O", "4e", 0.2906, 0.7021, 0.4175], ["O", "4e", 0.3359, 0.0557, 0.387], ["O", "4e", 0.387, 0.5489, 0.1791], ["O", "4e", 0.4691, 0.2536, 0.0898]], "relaxed_in": "r²SCAN", "starting_structure": "a calculated one from the Open Quantum Materials Database"}, "ground_state": {"method": "r²SCAN", "program": "our DFT code", "energy_above_hull_meV_per_atom": 0, "magnetic_order": "none"}, "notes_on_the_results": {"notes": ["The remaining notes are on the crystal's structure and ground state.", "The ground state's band edges weren't searched for again with spin–orbit coupling, so its gap with that may be too wide."]}, "run_times": {"this_property": ["Our DFT code, r²SCAN single point with Bader charges (48 atoms, 75 k-points): 46 s on 16 vCPUs (AMD EPYC)."]}}